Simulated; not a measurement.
{"formula": "La2O3", "space_group": "Ia-3", "property": "relaxed structure and ground state", "method": {"name": "r²SCAN0", "program": "dft", "in_general": "The crystal is relaxed with density functional theory in a plane-wave PAW code, using r²SCAN0, a hybrid of r²SCAN with a quarter of exact exchange, with spin. DFT starts from a learned potential's guess (PET-MAD or PET-OMat) where that lies near the starting structure, and from the starting structure too where the guess goes far. A few collinear magnetic orders are tried wherever a moment survives, and the relaxation keeps the starting symmetry unless such an order lowers it. All this is at 0 K, for perfectly ordered crystals, without zero-point energy, spin–orbit coupling, a Hubbard U or long-range dispersion forces. Here r²SCAN relaxes each crystal first and searches its magnetic orders. r²SCAN0 then relaxes it again on a coarser k-mesh, and its energy is corrected to the usual mesh by the change that r²SCAN shows between the two. In HSE06, where we tested it, that leaves an error of about 2 meV per atom in an insulator, and up to 20 in a metal. Where both functionals give a crystal no moments and a gap of over 0.15 eV, and r²SCAN shows that the coarser mesh displaces its structure, that is corrected in the same way."}, "structure": {"cell": {"a": 11.344}, "sites": [["La", "8a", 0, 0, 0], ["La", "24d", 0.2789, 0, 0.25], ["O", "48e", 0.1019, 0.1394, 0.6285]], "relaxed_in": "r²SCAN0", "starting_structure": "a calculated one from the Materials Project", "before_relaxation": {"space_group": "Ia-3", "cell": {"a": 11.36}, "sites": [["La", "8a", 0, 0, 0], ["La", "24d", 0.2785, 0, 0.25], ["O", "48e", 0.1021, 0.1395, 0.6283]]}}, "values": {"volume_Å3_per_atom": 18.25, "density_g_per_cm3": 5.93, "formation_energy_eV_per_atom": -3.748, "band_gap_eV": 5.86, "least_direct_gap_eV": 6.04, "magnetic_order": "none"}, "measured": ["Measured at an unlisted temperature: a = 11.420 Å (Bommer, Zeitschrift für anorganische und allgemeine Chemie 241, 273, 1939; COD 1537842). Cells that old were often given in kX units, and so may be 0.2% too short. The relaxed volume is 2.0% smaller. Only the cell is compared, since that entry's coordinates are uncertain."], "notes_on_the_results": {"notes": ["Relaxed La₂O₃: space group Ia-3, 40 atoms in the primitive cell, 18.25 Å³ per atom, 5.93 g/cm³", "Neighbours: La1 has 6 O at 2.44 Å [LaO₆ octahedron, angles 78 to 102°]. La2 has 6 O (4 at 2.41 and 2 at 2.50 Å). O has 4 La (2 at 2.41, 1 at 2.44 and 1 at 2.50 Å). The shortest La–La distance is 3.79 Å.", "Formation energy: −3.748 eV per atom, from double hcp La (space group P6_3/mmc) and O₂ molecules.", "Magnetism: no moments.", "r²SCAN had relaxed the crystal to 18.42 Å³ per atom.", "Band gap (r²SCAN0): 5.86 eV, indirect, from H to Γ. The least direct gap is 6.04 eV, at Γ. On this structure r²SCAN's gap is 3.89 eV, and its least direct gap is 4.07 eV."]}, "run_times": {"this_calculation": ["The learned potential PET-MAD, first guess at the structure, which DFT may not use (40 atoms): 15 s on 4 vCPUs (AMD EPYC).", "r²SCAN single point, 3 runs (40 atoms): from 11 s to 12 s (both of those: 4×4×4 k-mesh) on 16 vCPUs, summing to 35 s.", "r²SCAN single point (40 atoms, 2×2×2 k-mesh): 30 s on 4 vCPUs (Intel Xeon).", "r²SCAN relaxation (40 atoms, 3×3×3 k-mesh, 6 steps): 13 s on 16 vCPUs (AMD EPYC).", "r²SCAN0 relaxation (40 atoms, 2×2×2 k-mesh, 4 steps): 74 s on 16 vCPUs (Intel Xeon).", "r²SCAN single point with band energies, 3 runs (40 atoms, 3×3×3 k-mesh): from 28 s (bands at 14 k-points) to 98 s (bands at 25 k-points) on 16 vCPUs, summing to 2.6 min.", "r²SCAN0 single point with band energies (40 atoms, 2×2×2 k-mesh, bands at 1 k-point): 49 s on 16 vCPUs (Intel Xeon).", "Together these used 91 vCPU-minutes."]}}